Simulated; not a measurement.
{"formula": "CdSiP2", "space_group": "I-42d", "property": "relaxed structure and ground state", "method": {"name": "r²SCAN", "program": "dft", "in_general": "The crystal is relaxed with density functional theory in a plane-wave PAW code, using r²SCAN, a meta-GGA functional, with spin. DFT starts from a learned potential's guess (PET-MAD or PET-OMat) where that lies near the starting structure, and from the starting structure too where the guess goes far. A few collinear magnetic orders are tried wherever a moment survives, and the relaxation keeps the starting symmetry unless such an order lowers it. All this is at 0 K, for perfectly ordered crystals, without zero-point energy, spin–orbit coupling, a Hubbard U or long-range dispersion forces."}, "values": {"volume_Å3_per_atom": 21.24, "density_g_per_cm3": 3.96, "formation_energy_eV_per_atom": -0.29, "cohesive_energy_eV_per_atom": 3.42, "band_gap_eV": 1.61, "least_direct_gap_eV": 1.61, "magnetic_order": "none"}, "structure": {"cell": {"a": 5.694, "c": 10.482}, "sites": [["Cd", "4a", 0, 0, 0], ["Si", "4b", 0, 0, 0.5], ["P", "8d", 0.2962, 0.25, 0.125]], "relaxed_in": "r²SCAN", "starting_structure": "a calculated one from the Open Quantum Materials Database", "before_relaxation": {"space_group": "I-42d", "cell": {"a": 5.714, "c": 10.494}, "sites": [["Cd", "4a", 0, 0, 0], ["Si", "4b", 0, 0, 0.5], ["P", "8d", 0.296, 0.25, 0.125]]}}, "notes_on_the_results": {"notes": ["Relaxed CdSiP₂: space group I-42d, 8 atoms in the primitive cell, 21.24 Å³ per atom, 3.96 g/cm³", "Neighbours: Cd has 4 P at 2.57 Å [CdP₄ tetrahedron, angles 105 to 119°]. Si has 4 P at 2.26 Å [SiP₄ tetrahedron]. P has 2 Si at 2.26 Å (118° apart) and 2 Cd at 2.57 Å. The shortest Cd–Cd distance is 3.87 Å, Cd–Si 3.87 Å and Si–Si 3.87 Å.", "Formation energy: −0.290 eV per atom, from hcp Cd (space group P6_3/mmc), Si (space group Fd-3m) and black P (space group Cmce; measured enthalpies usually start from red P or else from white P, which lies higher).", "Magnetism: no moments survive from a start with parallel spins.", "Band gap (r²SCAN): 1.61 eV, direct, at Γ."]}, "run_times": {"this_calculation": ["r²SCAN single point, 2 runs (8 atoms): 7 s (75 k-points, spin-polarised) and 7 s (245 k-points) on 4 vCPUs (Intel Xeon).", "r²SCAN relaxation (8 atoms, 75 k-points, 4 steps): 6 s on 4 vCPUs (Intel Xeon).", "r²SCAN single point with band energies, 2 runs (8 atoms, 75 k-points): 6 s (bands at 11 k-points) and 8 s (bands at 38 k-points) on 4 vCPUs (Intel Xeon).", "Together these used 2.3 vCPU-minutes."]}}